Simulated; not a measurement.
{"formula": "Rb2LiCrBr6", "space_group": "P-3m1", "property": "magnetic ordering temperature, exchange couplings and magnons", "method": {"name": "r²SCAN+U+rVV10 (U = 1 eV on Cr) fit to collinear orders' energies, with a classical Monte Carlo", "program": "The DFT code and UppASD 6.0.2", "known_error": "On oxides and fluorides with a U it was mostly too low, and came within a quarter of the measured ordering temperature for 7 of 9 in our first test but only 1 of 11 in a second, where it gave 0.1 to 2 times the measured one, and it was far too high for a ferromagnetic iodide."}, "notes": ["These values belong to the calculated collinear order, which may well not be the real one, and another order would have others.", "The couplings are from the energies of collinear orders, with the relaxed crystal held. 10 runs were made, in cells of up to 40 atoms. The k-meshes have 12 to 36 points.", "The model leaves out anisotropy, which can hold a collinear order against a small gain.", "The Curie–Weiss temperature is much rougher than an ordering temperature, and can have the wrong sign where couplings compete.", "A coupling's neighbours are the number of such pairs that an atom of its first site has, on average.", "With the same couplings, quantum spins S would have mean-field and Curie–Weiss temperatures (S + 1)/S times as large as these classical ones.", "With a U the couplings and magnons may still be too strong. Classical spins order too low, which can hide that in the temperature.", "The remaining notes are on the crystal's structure and ground state.", "In our tests on five chlorides and bromides, the gap in r²SCAN with a U was up to 1.5 eV too narrow.", "r²SCAN+U+rVV10 can choose the wrong magnetic order, or give one to a crystal that really has none."], "caution": "Some of these results are doubtful; see the notes after them.", "values": {"neel_temperature_K": null, "mean_field_temperature_K": null, "curie_weiss_temperature_K": -13, "model_keeps_the_order": false, "magnon_bandwidth_meV": null, "mean_spins_with_what_they_induce_μB": {"Cr": 3.0}, "chief_couplings": [{"pair": "Cr–Cr", "distance_Å": 6.29, "neighbours": 2, "spins": "opposed", "J_meV": -0.1}, {"pair": "Cr–Cr", "distance_Å": 7.29, "neighbours": 6, "spins": "67% opposed", "J_meV": -0.53}]}, "structure": {"cell": {"a": 7.294, "c": 6.29}, "sites": [["Rb", "2d", "1/3", "2/3", 0.2646], ["Li", "1a", 0, 0, 0], ["Cr", "1b", 0, 0, 0.5], ["Br", "6i", 0.1626, 0.8374, 0.733]], "relaxed_in": "r²SCAN+U+rVV10 (U = 1 eV on Cr)", "starting_structure": "a calculated one, made by putting other elements into a structure from the Materials Project or the Crystallography Open Database and relaxing it with the learned potential PET-OMat"}, "ground_state": {"method": "r²SCAN+U+rVV10", "program": "dft", "energy_above_hull_meV_per_atom": 0, "magnetic_order": "antiferromagnetic"}, "notes_on_the_results": {"notes": ["They are fitted to E = −Σ J e·e over pairs of unit vectors, so a positive J favours parallel spins. There are 2 couplings, out to 7.3 Å, which take in those of longer bonds. The fit misses the energies by 0.01 meV per spin, where those energies span 2.3 meV per spin.", "All of one atom's couplings add up to: Cr +1.26 meV. In such a sum each counts as positive where it favours this order. In the model, parallel spins lie 2.3 meV per spin above this order, with the structure held.", "Cooled in UppASD, the model ends in a spiral or canted state, 0.27 meV per spin below this order. That gain is 29.7% of the cooled state's energy. In that state the Cr–Cr pairs at 7.29 Å that are parallel in this order have a mean cosine of −0.50, and the Cr–Cr pairs at 7.29 Å that are opposed in this order have a mean cosine of −0.50.", "In a classical Monte Carlo (UppASD) the cooled state orders at 3.4 K, against 7.0 K in mean field. Since that state isn't the collinear order that was calculated, neither of its temperatures is given as a value."]}, "run_times": {"this_property": ["r²SCAN+U+rVV10 single point, 10 runs (spin-polarised): from 6 s (20 atoms, 24 k-points) to 26 s (40 atoms, 12 k-points) on 16 vCPUs, summing to 2.3 min.", "UppASD, classical Heisenberg Monte Carlo temperature scan with the model's ground state (2 spins and 8 couplings per cell, supercells of some thousands of spins): 51 s on 16 vCPUs (AMD EPYC).", "Together these used 50 vCPU-minutes."]}}